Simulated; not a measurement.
{"formula": "Mn2FeSbO6", "space_group": "P2_1/c", "property": "Bader charges", "method": {"name": "r²SCAN+U (U = 1.7 eV on Mn and 2.5 eV on Fe), with Bader's analysis of the density", "program": "our DFT code", "known_error": "In our tests on over 100 crystals, our DFT code's and VASP's mean charges of an element differed by 0.01 e in the median, and by about 0.3 e at most, in perchlorates, where our DFT code's match a calculation with all the electrons."}, "notes": ["A Bader charge is not an oxidation state: in a salt it's usually smaller, and in an alloy it also counts how the atoms share the space.", "Our own script averages the atoms' charges, and gives any maximum of the density on a bond between two like atoms of a non-metal or metalloid to those atoms.", "The values leave out spin–orbit coupling.", "The remaining notes are on the crystal's structure and ground state.", "A real form can lie above another if it is made at high pressure or temperature. DFT can also misrank two forms, as r²SCAN puts rutile above anatase, and hcp Co above bcc.", "In our tests on oxides, the gap in r²SCAN with a U missed measured ones by 0.5 eV on average, and was about as often too wide as too narrow.", "r²SCAN+U can choose the wrong magnetic order, or give one to a crystal that really has none."], "caution": "The crystal's structure or ground state is in some doubt; see the notes after the results.", "structure": {"cell": {"a": 5.24, "b": 5.396, "c": 9.255, "beta": 124.11}, "sites": [["Mn", "4e", 0.2337, 0.0491, 0.7464], ["Fe", "2a", 0, 0, 0], ["Sb", "2d", 0.5, 0, 0.5], ["O", "4e", 0.128, 0.19, 0.4398], ["O", "4e", 0.2478, 0.6946, 0.4322], ["O", "4e", 0.3766, 0.0581, 0.2552]], "relaxed_in": "r²SCAN+U (U = 1.7 eV on Mn and 2.5 eV on Fe)", "starting_structure": "a calculated one from the Materials Project"}, "values": {"mean_charges_e": {"Mn": 1.54, "Fe": 1.96, "Sb": 3.04, "O": -1.35}, "mean_basin_volumes_Å3": {"Mn": 10.0, "Fe": 7.6, "Sb": 8.7, "O": 12.0}}, "ground_state": {"method": "r²SCAN+U", "program": "our DFT code", "energy_above_hull_meV_per_atom": 40, "magnetic_order": "antiferromagnetic"}, "notes_on_the_results": {"notes": ["The remaining notes are on the crystal's structure and ground state.", "The crystal lies 40 meV per atom above another structure of this formula, one from the Materials Project in space group R3.", "In rougher runs, whose k-points may differ, another magnetic order has nearly the lowest one's energy, and a gap in r²SCAN+U that is about 0.3 eV narrower."]}, "run_times": {"this_property": ["Our DFT code, r²SCAN+U single point with Bader charges (40 atoms, 96 k-points, spin-polarised): 94 s on 16 vCPUs (AMD EPYC)."]}}